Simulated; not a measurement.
{"formula": "EuBi2O4Cl", "space_group": "P4/mmm", "property": "band gap", "method": {"name": "HSE06, without phonons or spin–orbit coupling", "program": "dft", "known_error": "We have no test on trivalent europium, whose empty 4f level may set the gap, and in our tests on three chalcogenides of divalent europium, whose gaps start from 4f levels, HSE06 was 1 to 1.5 eV narrower than the measured gap."}, "notes": ["Whether the gap is direct is judged in the zone of the magnetic cell, which is twice as large as the crystal's primitive cell and folds its bands.", "Spin–orbit coupling, which is left out, may narrow this gap.", "In our tests on 266 insulators with bismuth, it took 0.45 eV off the gap in the median, and up to 1.7.", "HSE06 with spin–orbit coupling isn't set up here for magnets.", "The remaining notes are on the crystal's structure and ground state.", "r²SCAN puts Eu's filled 4f levels too high, which narrows the gap of a compound of divalent Eu or closes it, and its volume can be 5% too small. It also binds trivalent Eu too weakly, by about 0.6 eV for each Eu atom beyond its usual error, in our test against measurement.", "The ground state's two gaps alone don't show whether spin–orbit coupling has inverted the bands.", "r²SCAN can choose the wrong magnetic order, or give one to a crystal that really has none."], "caution": "The crystal's structure or ground state is in some doubt; see the notes after the results.", "values": {"band_gap_eV": 2.34, "gap_type": "direct", "least_direct_gap_eV": 2.34, "band_gap_with_spin_orbit_eV": null}, "structure": {"cell": {"a": 3.891, "c": 9.032}, "sites": [["Eu", "1a", 0, 0, 0], ["Bi", "2h", 0.5, 0.5, 0.2794], ["O", "4i", 0, 0.5, 0.1583], ["Cl", "1b", 0, 0, 0.5]], "relaxed_in": "r²SCAN", "starting_structure": "a measured one from the Crystallography Open Database"}, "ground_state": {"method": "r²SCAN", "program": "dft", "energy_above_hull_meV_per_atom": 0, "band_gap_eV": 0.77, "band_gap_with_spin_orbit_eV": 0.76, "magnetic_order": "antiferromagnetic"}, "notes_on_the_results": {"notes": ["The remaining notes are on the crystal's structure and ground state.", "Its Eu has a moment of about 6 μB, which marks it as trivalent, or nearly so. The real trivalent ion has no moment in its ground state, since its orbital moment, which is left out here, cancels its spin. r²SCAN also puts its one empty majority-spin 4f level at or just above the Fermi level, which closes any real gap or makes it far too narrow."]}, "run_times": {"this_property": ["HSE06 single point with band energies (16 atoms, 32 k-points, bands at 4 k-points, spin-polarised): 40 s on 16 vCPUs (AMD EPYC)."]}}